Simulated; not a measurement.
{"formula": "ZnVO3", "space_group": "P-1", "property": "lattice thermal conductivity", "of": {"temperature_K": 600}, "method": {"name": "the phonons' Boltzmann equation by relaxation times, with three-phonon and isotope scattering but none by spins, and wave-like tunnelling between branches, on forces from r²SCAN+U", "program": "The DFT code and phono3py 4.13, with our own scripts for the force constants", "known_error": "In our tests near 300 K, some in PBEsol, crystals that were too anharmonic for this method or had imaginary modes came out at 0.3 to 4 times the measured value."}, "notes": ["The crystal is taken as perfectly ordered, and any mixing of its elements on one kind of site, as in a solid solution, would usually lower the conductivity, and greatly if their masses differ widely.", "The forces are those of the ferromagnetic state that was calculated, at 0 K. Heat that the spins carry is left out, and so is their scattering of phonons. That scattering would lower the lattice's part, above all where the spins are disordered. In our test at 300 K, MnF₂, MnO and MnTe, and NiO and Fe₂O₃ with a U, came out at 0.7 to 1.4 times their measured conductivities, but Cr₂O₃ at 3.4 times.", "Wavevectors q are in the reciprocal axes of the conventional cell.", "The remaining notes are on the crystal's structure and ground state.", "r²SCAN+U can choose the wrong magnetic order, or give one to a crystal that really has none.", "A U can give moments to a compound with one d electron that really has none, as it does the metal SrVO₃, and VO₂, whose ions really pair.", "With a U, an order of the d orbitals can distort a crystal far more than it really does."], "caution": "Some of these results are doubtful; see the notes after them.", "values": {"conductivity_W_per_m_K": null}, "structure": {"cell": {"a": 4.925, "b": 5.081, "c": 5.422, "alpha": 96.04, "beta": 113.23, "gamma": 117.38}, "sites": [["Zn", "2i", 0.2326, 0.1368, 0.3906], ["V", "2i", 0.3058, 0.6642, 0.9563], ["O", "2i", 0.1335, 0.4384, 0.2168], ["O", "2i", 0.242, 0.2747, 0.754], ["O", "2i", 0.4864, 0.0783, 0.2212]], "relaxed_in": "r²SCAN+U (U = 1 eV on V)", "starting_structure": "a calculated one from the Open Quantum Materials Database"}, "ground_state": {"method": "r²SCAN+U", "program": "dft", "energy_above_hull_meV_per_atom": 16, "magnetic_order": "ferromagnetic", "kind_of_order_is_decided_in_this_method": false}, "notes_on_the_results": {"notes": ["The conductivity isn't settled, since the fitted force constants give imaginary phonons, among them a long sound wave of 7i cm⁻¹ at q = (0, 0, 1/9) (in the Brillouin zone of P-1), with 41% of its kinetic energy on Zn, 31% on V and 29% on O, which may be the fit's error or a real instability.", "With the imaginary modes simply left out, phono3py gives 4.6 W/(m K) at 600 K, as a mean over directions, with principal values from 3.0 to 5.7. That is by relaxation times and tunnelling, and without four-phonon scattering. It may be far off, and counts as no value. In our test in DFT, five real crystals with modes of up to 110i cm⁻¹ came out at 0.3 to 1.9 times their measured conductivities.", "A separate calculation of its harmonic spectrum, by frozen waves, found no imaginary mode at its own wavevectors.", "The remaining notes are on the crystal's structure and ground state.", "The crystal's relaxation began in space group R-3 with 10 atoms in the primitive cell, and didn't keep that symmetry.", "Another structure of this formula, one built by analogy with a form of MgVO₃, in space group Cmcm, lies 11 meV per atom below the crystal.", "The magnetic order is undecided, since the lowest states are too close to rank with confidence."]}, "run_times": {"this_property": ["Drawing of randomly displaced supercells: 2 s on 4 vCPUs (AMD EPYC).", "r²SCAN+U single point, 146 runs (spin-polarised): from 9 s (30 atoms, 18 k-points) to 94 s (50 atoms, 50 k-points) on 16 vCPUs (AMD EPYC), summing to 59 min.", "PBEsol+U single point, 4 runs (10 atoms, spin-polarised): from 8 s (48 k-points, light settings) to 14 s (100 k-points) on 4 vCPUs (AMD EPYC), summing to 43 s.", "PBEsol+U single point (10 atoms, 392 k-points, spin-polarised): 16 s on 16 vCPUs (AMD EPYC).", "PBEsol+U search for the lowest filling of the orbitals, 2 runs (10 atoms, 3×3×3 k-mesh, spin-polarised, light settings): 6 to 20 s each on 4 vCPUs (AMD EPYC).", "PBEsol+U relaxation (10 atoms, 100 k-points, spin-polarised, 11 steps): 16 s on 16 vCPUs (AMD EPYC).", "PBEsol+U single point with band energies, 3 runs (10 atoms, 392 k-points, spin-polarised): from 13 s (bands at 53 k-points) to 17 s (bands at 303 k-points) on 16 vCPUs (AMD EPYC), summing to 44 s.", "PBEsol+U DFPT permittivity and Born charges with their ground state (10 atoms, 252 k-points, further k-points of its own for the field's response, spin-polarised): 51 s on 16 vCPUs (AMD EPYC).", "phono3py, harmonic phonons, after a fit of force constants to given forces (10 atoms, 891 q-points): 2.1 min on 16 vCPUs (AMD EPYC).", "phono3py, phonon Boltzmann transport by relaxation times with three-phonon scattering, after a fit of force constants to given forces (10 atoms, 891 q-points): 7.8 min on 16 vCPUs (AMD EPYC).", "Together these used 19 vCPU-hours."]}}